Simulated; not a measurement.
{"formula": "Fe3Ni7", "space_group": "C2/m", "property": "magnetic ground state among collinear orders", "method": {"name": "r²SCAN", "program": "dft", "known_error": "On metals of V to Ni other than oxides and halides in our tests, it told rightly whether a magnet has a net moment or is an antiferromagnet in 82 of 96, made strong magnets' net moments 14% too large on average, and gave moments to 13 of 22 that have no magnetic order. Its competing phases and elements may have used one too. Put on one zero, their energies agreed within 0.13 meV per atom in nine of ten, but about one magnetic run in fifty ended in another state."}, "notes": ["The moments are spins alone, and a site's is that within a sphere whose radius is about 0.4 of its atom's shortest bond.", "A label such as Fe1 counts that element's sites, in the structure's order.", "Moments that are too large can reverse the polarisation's sign, as they do in iron.", "r²SCAN puts the magnetic metals Cr, Fe and Co too low in energy beside many of their compounds, so one that has been made can seem unstable, most of all where that element is among its competing phases.", "In our tests r²SCAN made most magnetic metals' net moments too large, a few by over half. A weak moment can be several times too large, and even a large one may not be real."], "caution": "Some of these results are doubtful; see the notes after them.", "values": {"magnetic_order": "ferromagnetic", "kind_of_order_is_decided_in_this_method": true, "net_moment_μB_per_formula_unit": 14.16, "magnetisation_T": 1.51, "site_moments_μB": {"Fe1": 3.17, "Fe2": 3.12, "Ni1": 0.81, "Ni2": 0.79, "Ni3": 0.81, "Ni4": 0.78}, "spin_polarisation_at_fermi_level_percent": -53, "list_of_orders": [{"order": "parallel spins", "energy_meV_per_magnetic_atom": 0}, {"order": "spins opposed in all of the Fe2–Fe2 pairs at 2.61 Å, none of the Fe1–Fe2 pairs at 3.48 Å and none at 3.51 Å", "energy_meV_per_magnetic_atom": 64}, {"order": "spins opposed in all of the Fe2–Fe2 pairs at 2.61 Å, none of the Fe1–Fe2 pairs at 3.48 Å and all at 3.51 Å", "energy_meV_per_magnetic_atom": 88}]}, "measured": ["Measured on Fe0.3Ni0.7 (alloy, Fm-3m): saturation moment per atom 1.26 μB (magnetisation)."], "structure": {"cell": {"a": 12.756, "b": 3.531, "c": 4.97, "beta": 102.17}, "sites": [["Fe", "2a", 0, 0, 0], ["Fe", "4i", 0.1968, 0, 0.6117], ["Ni", "2c", 0, 0, 0.5], ["Ni", "4i", 0.2003, 0, 0.1079], ["Ni", "4i", 0.3993, 0, 0.6935], ["Ni", "4i", 0.4014, 0, 0.1967]], "relaxed_in": "r²SCAN", "starting_structure": "a calculated one from the Alexandria database"}, "ground_state": {"method": "r²SCAN", "program": "dft", "energy_above_hull_meV_per_atom": 14}, "notes_on_the_results": {"notes": ["By their coarse meshes of k-points, the list's energies can be several meV off.", "The polarisation is averaged over about 0.1 eV, and is negative since it favours the minority spin.", "This is the lowest state found from 15 collinear starts. The list's distances and energies, per Fe or Ni atom, are from rougher runs with fewer k-points, on the structure relaxed from parallel spins. With the two compared states relaxed and with the full k-points, the best other state lies 63 meV per Fe or Ni atom higher. The list leaves out further states, from +90 up."]}}